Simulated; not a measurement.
{"what": "Modifying a surface, as before an etch: added H, on bare Ir(100)", "coverage": "32 H atoms in the cell, which is 27.2 per nm², or 2 for each (1×1) cell of the unreconstructed face", "series": "The coverage changes, through 1, 4, 8, 12, 16, 24 and 32 in the cell.", "method": "Plane-wave PAW DFT in our DFT code, with a smooth cutoff centred on 570 eV, a Γ-centred 3×3 mesh, a dipole correction, and Gaussian smearing of 0.2 eV, extrapolated to zero. Slabs and gases were relaxed in r²SCAN+rVV10. RPBE and rev-vdW-DF2 are single points on the r²SCAN+rVV10 structures and lattice, and of those only rev-vdW-DF2 has dispersion. The cell keeps the untreated lattice, so a modified layer can be strained. Energies have no zero-point, thermal or spin–orbit terms, and none is a barrier. Each slab's energy had a search for lower electronic states, spin-polarised ones included. Each gas is the lowest of a few shapes, in each functional's own lowest spin, which needn't be the measured ground state.", "starting_surface": "Ir₈₀, over 117.6 Å². The slab was cut from the bulk crystal, with 5 atomic layers. The lowest 2 are held at the bulk's places. It lacks any reconstruction that needs a larger cell or another number of atoms, which the real clean face can have.", "search": "Basin hopping with short anneals, on the learned potentials PET-MAD-XS and PET-MAD-S (1.6), which have no spin, tried 33,243 structures, with the added atoms on the surface, in its bonds and beneath it. The lowest structures with other added elements were also tried here, first on a learned potential. The surface's own atoms could move, but none was added or lost. A structure didn't count if a molecule had come off (but for a hydride that hydrogen bonds hold), if two like added atoms had bonded, if one lay among the held atoms, or if it stood over 6 Å above the starting top. DFT calculated 16 of them and relaxed 2, with PET-MAD-S choosing the optimiser's steps. DFT ranked them without spin, apart from the few that had a search for lower states. The lowest in this cell needn't be the real surface's form, nor one that it can reach.", "known_errors": "This kind's check against measurements passed for structures, and missed for energies and levels. In r²SCAN+rVV10, 25 bond lengths of adatoms on metals, Si and Ge were off by a mean 1.3% (0.03 Å), and the commonest site was right in all 30 layers, though for I on Ni(100) the lowest structure was a rebuilt one, and not the measured overlayer. It overbound H, O, Cl and I on metals by a mean 12% of the bond to the free atom (0.41 eV in 14 cases, against a mark of 8%), and by 28% in the four with a halogen. On those 14, rev-vdW-DF2 erred by 12% and RPBE by 5%. They take the lowest calculated coverage, which can be below the measured one. In r²SCAN+rVV10, eight changes of a work function, ionisation energy or electron affinity were off by a mean 38% (0.51 eV, against a mark of 25%), and 11 of 12 measured signs were right. The largest error was 87% (2.6 eV), for O on diamond, where the search found a rebuilt layer that the real surface needn't have. Against nine measured enthalpies of reactions among main-group gases, the bare electronic energies were off by a mean 2% (0.16 eV) in r²SCAN+rVV10, 8% in RPBE, 5% in rev-vdW-DF2 and 2% in HSE06. Against four of tungsten's fluorides, which also lack spin–orbit coupling, r²SCAN+rVV10 overbound by a mean 7% (0.9 eV). Removal energies haven't been checked against measurements, and aren't etch rates. They can jump by several eV between coverages, with how well the hole heals. Of about 1,600 whose remaining atoms another calculation also reached, a fifth were over 10% lower with the rest in its lowest known form. RPBE's removal energies can be far below the others'. In one test each on Si, TiN and HfO₂, relaxing the slabs in RPBE at its own volume raised them by 1, 5 and 19% (up to 0.65 eV), which closed under a fifth of that difference. A second search, twice as hard and from another seed, ended over 0.05 eV a cell above or below the first in 3 of 78 plain overlayers, and in 33 of 76 rebuilt layers. Those 33 differed by a median 3% of the mean reaction energy (0.04 eV), and four by over 10%. On the same structures and one k-point, VASP differed from our DFT code by a mean 0.7% in both 173 reaction energies (0.01 eV) and 100 removal energies (0.03 eV).", "lowest_structure_in_r²SCAN+rVV10": "The added atoms lie on the surface, and break none of its back bonds.", "reaction_energies_eV (negative is downhill)": [{"reaction": "1/2 H₂(g) → H(surface)", "mean_from_the_starting_surface": {"r²SCAN+rVV10": -0.58, "RPBE": -0.3, "rev-vdW-DF2": -0.44}, "methods_on_its_sign": "they agree", "mean_from_24_to_32_in_the_cell": {"r²SCAN+rVV10": -0.21, "RPBE": 0.04, "rev-vdW-DF2": -0.09}}, {"reaction": "H(g) → H(surface)", "mean_from_the_starting_surface": {"r²SCAN+rVV10": -2.92, "RPBE": -2.59, "rev-vdW-DF2": -2.87}, "methods_on_its_sign": "they agree"}], "taking_off_an_atom": {"about": "The energy to take one atom of the surface into the gas, alone or with ligands from within 5 Å. PET-MAD-S ranked up to 12 unlike atoms that have enough within that reach, mostly with only their own and the nearest others, and DFT relaxed what the easiest of those left behind. That had no further search, so each value is an upper bound on its reaction's energy in this cell. A lone atom was taken from a modified site. Bonds and moves are net changes, since a like atom can drop into the hole. Only these products were tried.", "from_this_surface": [{"leaves_as": "Ir(g)", "its_unpaired_electrons_in_r²SCAN+rVV10": 3, "energy_eV": {"r²SCAN+rVV10": 8.73, "RPBE": 7.42, "rev-vdW-DF2": 8.7}, "methods_on_the_sign": "they agree", "bonds_cut": {"Ir–Ir": 8, "Ir–H": 4}, "atoms_tried": 1, "largest_move_of_the_rest_Å": 0.32}], "from_the_starting_surface": [{"leaves_as": "Ir(g)", "its_unpaired_electrons_in_r²SCAN+rVV10": 3, "energy_eV": {"r²SCAN+rVV10": 8.32, "RPBE": 7.08, "rev-vdW-DF2": 8.44}, "methods_on_the_sign": "they agree", "bonds_cut": {"Ir–Ir": 8}, "atoms_tried": 1, "largest_move_of_the_rest_Å": 0.06}]}, "the_modified_layer": {"about": "All in r²SCAN+rVV10, as means over each group. For the surface's own atoms, two numbers are the values before and after the modification. Bonds are judged by distance. A back bond joins two of the starting surface's atoms, other than H and terminal groups, and counts as broken once it's 25% longer or another atom has gone into it. ICOHP (more negative for a stronger covalent bond, and not a bond energy) and the bond order ICOBI come from our DFT code's own, still provisional projection, and compare only between bonds of the same elements. Bader's charges are left out where their basins are in doubt. Löwdin's depend on the projection, and show only trends.", "added_atoms": [{"atoms": "32 H, bonded to 2 Ir", "height_over_those_Å": 1.1, "Bader_charge_e": -0.06, "Löwdin_charge_e": -0.08, "H–Ir": {"length_Å": 1.745, "ICOHP_eV": -2.16, "ICOBI": 0.3}}], "lowest_and_highest_added_atom_over_the_starting_top_Å": [1.21, 1.21], "mean_distance_to_the_nearest_like_added_atom_Å": {"H": 1.92}, "the_surface's_atoms": [{"atoms": "16 Ir, bonded to 4 H of the added atoms", "rise_Å": 0.11, "Bader_charge_e": [-0.06, 0.12], "change_of_Löwdin_charge_e": 0.17, "back_bonds_an_atom": {"before": 8.0, "kept": 8.0}, "kept_back_bonds": {"to": "Ir", "length_Å": [2.673, 2.723], "ICOHP_eV": [-1.62, -1.25], "ICOBI": [0.297, 0.208]}}], "broken_back_bonds_in_the_cell": 0}, "levels_eV": {"work_function_before_and_after": {"r²SCAN+rVV10": [5.73, 4.51], "RPBE": [5.4, 4.28], "rev-vdW-DF2": [5.8, 4.59]}, "its_change": {"r²SCAN+rVV10": -1.22, "RPBE": -1.12, "rev-vdW-DF2": -1.21}}, "other_structures": {"others_that_r²SCAN+rVV10_relaxed_to_within_0.01_to_0.2_eV_a_cell": 0, "some_with_other_sites_or_bonds (which needn't be the next lowest)": [{"r²SCAN+rVV10_energy_above_this_one_eV_a_cell": 1.25, "added_atoms": "28 H bonded to 2 Ir; 3 H bonded to 1 Ir; 1 H bonded to 4 Ir, with at least one of those over 0.6 Å above it. Broken bonds of the surface's own: 2."}]}, "structure": {"about": "Relaxed in r²SCAN+rVV10, in Cartesian Å, and without its 32 deepest atoms.", "cell": [[10.844, 0.0, 0.0], [0.0, 10.844, 0.0], [0.0, 0.0, 27.0]], "added": ["H 9.49 8.13 10.79", "H 10.84 9.49 10.79", "H 8.13 9.49 10.79", "H 8.13 6.78 10.79", "H 6.78 0.00 10.79", "H 9.49 0.00 10.79", "H 6.78 8.13 10.79", "H 10.84 4.07 10.79", "H 9.49 2.71 10.79", "H 10.84 1.36 10.79", "H 8.13 4.07 10.79", "H 8.13 1.36 10.79", "H 6.78 5.42 10.79", "H 9.49 5.42 10.79", "H 6.78 2.71 10.79", "H 5.42 9.49 10.79", "H 4.07 8.13 10.79", "H 5.42 6.78 10.79", "H 2.71 9.49 10.79", "H 2.71 6.78 10.79", "H 1.36 0.00 10.79", "H 4.07 0.00 10.79", "H 1.36 8.13 10.79", "H 5.42 4.07 10.79", "H 4.07 2.71 10.79", "H 5.42 1.36 10.79", "H 2.71 4.07 10.79", "H 2.71 1.36 10.79", "H 1.36 5.42 10.79", "H 4.07 5.42 10.79", "H 1.36 2.71 10.79", "H 10.84 6.78 10.79"], "others": ["Ir 4.07 4.07 9.70", "Ir 6.78 6.78 9.69", "Ir 9.49 9.49 9.69", "Ir 6.78 1.36 9.69", "Ir 9.49 4.07 9.69", "Ir 1.36 6.78 9.69", "Ir 4.07 9.49 9.69", "Ir 9.49 1.36 9.69", "Ir 4.07 6.78 9.69", "Ir 1.36 1.36 9.69", "Ir 4.07 1.36 9.69", "Ir 6.78 9.49 9.69", "Ir 9.49 6.78 9.69", "Ir 6.78 4.07 9.69", "Ir 1.36 9.49 9.69", "Ir 1.36 4.07 9.69", "Ir 5.42 5.42 7.74", "Ir 5.42 8.13 7.74", "Ir 8.13 5.42 7.74", "Ir 8.13 8.13 7.74", "Ir 5.42 0.00 7.74", "Ir 5.42 2.71 7.74", "Ir 8.13 0.00 7.74", "Ir 8.13 2.71 7.74", "Ir 0.00 5.42 7.74", "Ir 0.00 8.13 7.74", "Ir 2.71 5.42 7.74", "Ir 2.71 8.13 7.74", "Ir 0.00 0.00 7.74", "Ir 0.00 2.71 7.74", "Ir 2.71 0.00 7.74", "Ir 2.71 2.71 7.74", "Ir 4.07 6.78 5.84", "Ir 6.78 4.07 5.84", "Ir 4.07 1.36 5.84", "Ir 4.07 4.07 5.84", "Ir 6.78 6.78 5.84", "Ir 4.07 9.49 5.84", "Ir 6.78 9.49 5.84", "Ir 6.78 1.36 5.84", "Ir 9.49 4.07 5.84", "Ir 9.49 6.78 5.84", "Ir 1.36 4.07 5.84", "Ir 1.36 6.78 5.84", "Ir 9.49 9.49 5.84", "Ir 9.49 1.36 5.84", "Ir 1.36 9.49 5.84", "Ir 1.36 1.36 5.84"]}, "run_times": ["r²SCAN+rVV10 relaxation of the starting surface in our DFT code, with other functionals' single points (80 atoms): 6,289 s on 16 vCPUs (Intel Xeon).", "r²SCAN+rVV10 relaxations of a gas in our DFT code, with other functionals' single points, 3 runs (1 to 2 atoms): 29 to 1,211 s each on 8 vCPUs (AMD EPYC).", "relaxations with the treatment undone, on the learned potential PET-MAD-S (1.6): 18 s on 32 vCPUs (AMD EPYC 9755).", "r²SCAN+rVV10 relaxations of the surfaces that products leave behind, in our DFT code, with other functionals' single points, 2 runs (79 to 111 atoms): 1,375 to 1,480 s each on 32 vCPUs (Intel Xeon).", "basin hopping on the learned potentials PET-MAD-XS and PET-MAD-S (1.6), 2 runs (112 atoms): 2,941 to 2,989 s each on 16 vCPUs (AMD EPYC).", "r²SCAN+rVV10 relaxations of a coverage's candidates in our DFT code, with other functionals' single points (112 atoms): 8,661 s on 32 vCPUs (Intel Xeon).", "relaxations with a learned potential, and not DFT (112 atoms): 2 s on one shared H100."]}